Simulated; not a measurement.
{"series": "on θ-TaN(0001), with a full layer of NH in the places of the next N: first TaL₅ binds at N–H and loses L as HL; and in this step the grafted group loses L as HL to another N–H", "what_changes": "the ligand L", "about": "These values are gathered from the members' own records, and the series may have further members that aren't given here. A pair of members is compared in the methods that have both. The methods disagree on it if two put it in opposite orders, each by more than any stated margin, and it's otherwise too close to tell if one is within that margin. Signs are counted likewise. A percentage is null where the mean size is within the margin. Agreement between methods doesn't show that they're right.", "quantities": [{"quantity": "the reaction energy, in eV", "methods_and_checks": ["Plane-wave PAW DFT on slabs in the DFT code, with no zero-point terms. A learned potential proposed the structures, r²SCAN+rVV10 converged them, and any other method is a single point on those. This sort of step missed our check against measurements. Against 4 measured apparent activation energies, of silanes with silica's OH and of water with Al–CH₃, with zero-point terms added, r²SCAN+rVV10 was off by 0.27 eV on average (31% of their mean size), and too low in 2. On the same structures the error was 0.26 eV (30%) in HSE06-D3(BJ), 0.28 eV (33%) in rev-vdW-DF2, 0.48 eV (56%) in RPBE. Of 5 differences over 0.3 eV between those cases, r²SCAN+rVV10 had the right sign in 3, and was off by 0.45 eV (55%) on average. One reference was measured in supercritical CO₂, and one is our slope through two measured rates. No barrier of a metal precursor, or on a nitride, was checked. As a rough test of energies, one molecule's ligand exchanges in r²SCAN+rVV10 released this share of a whole cycle's measured heat, which includes the film's condensation: 72% for Al₂O₃. RPBE has no dispersion term, so can put a state that dispersion binds, as it does a large adsorbed molecule, far too high. The methods' agreement is therefore also counted without it."], "members": [{"member": "Cl", "note": "Its own record lists a doubt.", "r²SCAN+rVV10": 0.22, "rev-vdW-DF2": 0.2, "RPBE": -0.17}, {"member": "NMe₂", "note": "Its own record lists a doubt.", "r²SCAN+rVV10": -0.37, "rev-vdW-DF2": -0.45, "RPBE": -1.59}], "agreement": {"margin": 0.03, "all methods but RPBE": {"on_each_member's_sign": {"agree": 2, "disagree": 0}, "on_each_pair's_order": {"agree": 1, "disagree": 0}}, "all methods": {"on_each_member's_sign": {"agree": 1, "disagree": 1}, "on_each_pair's_order": {"agree": 1, "disagree": 0}}, "rev-vdW-DF2 against r²SCAN+rVV10": {"on_each_member's_sign": {"agree": 2, "disagree": 0}, "on_each_pair's_order": {"agree": 1, "disagree": 0}, "mean_difference": -0.05, "mean_absolute_difference_as_percent_of_the_mean_size": 16.9, "mean_absolute_difference_in_changes_between_members_as_percent_of_their_mean_size": 10.2}, "RPBE against r²SCAN+rVV10": {"on_each_member's_sign": {"agree": 1, "disagree": 1}, "on_each_pair's_order": {"agree": 1, "disagree": 0}, "mean_difference": -0.805, "mean_absolute_difference_as_percent_of_the_mean_size": 272.9, "mean_absolute_difference_in_changes_between_members_as_percent_of_their_mean_size": 140.7}}}]}